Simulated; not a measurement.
{"material": "amorphous B₂Si₂O₇ on monolayer MoS₂", "family": "amorphous insulators on monolayer channels", "design": {"channel": "MoS2", "host": "B", "guest": "Si", "share": 0.5, "nitrogen": 0}, "what": "one cell of amorphous B₂Si₂O₇", "formula": "B22O77Si22", "method": "Quenched from the melt with the learned potential PET-MAD, which also gave the vibrations, and relaxed with its cell in r²SCAN (our DFT code). The gap with vibrations is from one snapshot, so its difference from the gap at rest is noisy. A gap is at Γ. It passes over one filled level for every 20 anions, and up to as many empty ones that are spread over fewer than ten atoms. The optical permittivity is from r²SCAN in VASP.", "check_against_measurements": {"summary": "This method failed its check, against 20 barriers for holes by photoemission on MoS₂ and WS₂ of one or more layers. A change of insulator was 1.31 eV off (root mean square), where 0.5 was allowed and predicting no change gives 1.28. The values were 1.0 eV off, and the worst, one each of TiO₂ and ZnO, 2.5 eV. Three changes of channel on silica were 0.95 eV off, against 0.57. Six conduction edges by internal photoemission were from 0.4 eV too low to 1.4 eV too high. These figures are from before hydrogen was tethered to the anions in the melt. The channel's gap, which the barrier for electrons subtracts, is unchecked, as are the density, the permittivity and the bonds.", "properties": {}}, "caveats": ["By our own rule, a cell is partly crystallised if its cations' strongest Bragg peak is over half a perfect crystal's. Glassy ones have 0.15 to 0.4 of it, and some lie between.", "The hybrid's gaps of these glasses can miss those of real films by about 2 eV either way. Silica's is 9.9 eV against a measured 8.9 (Afanas'ev and Stesmans, 2000)."], "quench_ps": 13.8, "partly_crystallised": false, "density_g_cm3": 1.833, "optical_permittivity_zz": 1.984, "gap_ev": {"r2scan": 6.513, "hse06": 7.56, "dielectric_dependent_pbe0": 10.915, "dielectric_dependent_pbe0_with_vibrations": 10.469}, "cations": {"B": {"anions_around": 2.909, "median_bond_angstrom": 1.363}, "Si": {"anions_around": 4.0, "median_bond_angstrom": 1.618}}, "largest_force_left_ev_angstrom": 0.029, "structure_from_learned_potential": {"lattice_angstrom": [[12.241, 0.0, 0.0], [0.0, 12.241, 0.0], [0.0, 0.0, 12.241]], "sites_fractional": [["O", 0.0995, 0.4821, 0.4183], ["O", 0.0692, 0.3176, 0.9117], ["O", 0.6231, 0.5509, 0.5512], ["Si", 0.5021, 0.5002, 0.5348], ["Si", 0.1977, 0.9761, 0.9716], ["Si", 0.4647, 0.0503, 0.522], ["B", 0.6628, 0.6537, 0.5383], ["O", 0.3761, 0.4738, 0.2293], ["O", 0.2957, 0.4081, 0.4205], ["O", 0.7535, 0.091, 0.6781], ["Si", 0.2084, 0.548, 0.9865], ["B", 0.535, 0.2285, 0.8623], ["O", 0.2682, 0.6739, 0.4633], ["Si", 0.7813, 0.7602, 0.1413], ["O", 0.8625, 0.3197, 0.8466], ["O", 0.6579, 0.985, 0.2359], ["B", 0.5704, 0.6173, 0.8759], ["O", 0.4973, 0.4676, 0.4058], ["B", 0.1526, 0.6985, 0.6674], ["O", 0.089, 0.2808, 0.1292], ["O", 0.9147, 0.4324, 0.4487], ["B", 0.6702, 0.2852, 0.299], ["B", 0.4987, 0.2039, 0.3562], ["O", 0.6755, 0.8668, 0.388], ["B", 0.1313, 0.772, 0.9815], ["O", 0.9437, 0.2775, 0.2922], ["B", 0.8718, 0.1179, 0.0796], ["O", 0.5207, 0.4386, 0.074], ["O", 0.1537, 0.6657, 0.994], ["O", 0.3401, 0.2388, 0.6869], ["O", 0.765, 0.023, 0.8581], ["O", 0.8385, 0.7961, 0.0283], ["B", 0.8194, 0.0656, 0.7665], ["O", 0.5886, 0.6645, 0.9693], ["O", 0.3575, 0.4296, 0.7811], ["O", 0.1886, 0.424, 0.689], ["O", 0.5336, 0.9976, 0.8836], ["B", 0.7088, 0.9011, 0.2889], ["O", 0.1478, 0.0086, 0.0896], ["O", 0.4351, 0.2832, 0.309], ["O", 0.4093, 0.5887, 0.565], ["O", 0.6498, 0.7466, 0.1296], ["B", 0.9282, 0.7611, 0.971], ["Si", 0.2919, 0.1146, 0.6814], ["Si", 0.9852, 0.3614, 0.8166], ["Si", 0.4005, 0.4065, 0.3396], ["O", 0.7019, 0.5181, 0.1582], ["Si", 0.611, 0.8664, 0.5021], ["O", 0.7502, 0.3318, 0.3595], ["O", 0.8219, 0.1967, 0.02], ["O", 0.0259, 0.8101, 0.991], ["O", 0.2121, 0.8448, 0.9625], ["Si", 0.0526, 0.3647, 0.0358], ["O", 0.9325, 0.0836, 0.7685], ["Si", 0.4129, 0.0575, 0.8886], ["B", 0.0319, 0.8409, 0.6207], ["Si", 0.062, 0.2355, 0.2504], ["O", 0.5578, 0.5778, 0.7853], ["O", 0.2485, 0.643, 0.6525], ["O", 0.3485, 0.0405, 0.775], ["O", 0.4763, 0.3892, 0.6012], ["O", 0.9162, 0.6825, 0.8932], ["O", 0.205, 0.512, 0.8604], ["Si", 0.6454, 0.4099, 0.1057], ["B", 0.1182, 0.35, 0.6457], ["O", 0.1359, 0.3118, 0.5426], ["O", 0.1269, 0.7831, 0.6009], ["O", 0.3424, 0.06, 0.572], ["O", 0.127, 0.4705, 0.0551], ["O", 0.0841, 0.6724, 0.7526], ["O", 0.651, 0.3095, 0.1916], ["Si", 0.06, 0.0391, 0.7554], ["O", 0.2399, 0.6804, 0.2597], ["O", 0.5684, 0.0929, 0.6004], ["O", 0.6563, 0.029, 0.0482], ["Si", 0.4269, 0.5232, 0.1186], ["B", 0.2503, 0.4559, 0.7775], ["O", 0.6093, 0.2082, 0.3506], ["O", 0.1577, 0.1097, 0.6915], ["B", 0.5754, 0.6815, 0.0809], ["O", 0.8709, 0.4744, 0.2473], ["O", 0.683, 0.9354, 0.5907], ["O", 0.9344, 0.8026, 0.5811], ["O", 0.7113, 0.3792, 0.9957], ["O", 0.8411, 0.6485, 0.1797], ["B", 0.2544, 0.6742, 0.3581], ["B", 0.3104, 0.6342, 0.56], ["O", 0.0254, 0.3173, 0.6991], ["Si", 0.8268, 0.3197, 0.9743], ["B", 0.7083, 0.029, 0.1458], ["B", 0.6674, 0.0413, 0.6244], ["B", 0.997, 0.5084, 0.4549], ["O", 0.8128, 0.0654, 0.1583], ["O", 0.9807, 0.6091, 0.4986], ["O", 0.4919, 0.9238, 0.4935], ["Si", 0.8907, 0.677, 0.5693], ["B", 0.8046, 0.5455, 0.1948], ["O", 0.9771, 0.09, 0.061], ["O", 0.6338, 0.1854, 0.8916], ["Si", 0.4246, 0.3394, 0.7119], ["O", 0.883, 0.626, 0.6908], ["O", 0.7715, 0.6705, 0.516], ["O", 0.1519, 0.28, 0.3346], ["O", 0.4402, 0.1865, 0.9067], ["O", 0.5303, 0.305, 0.7837], ["B", 0.0621, 0.0646, 0.1294], ["Si", 0.1703, 0.3695, 0.4291], ["O", 0.0385, 0.9316, 0.6823], ["O", 0.921, 0.3869, 0.0424], ["O", 0.3231, 0.0206, 0.9772], ["Si", 0.8704, 0.3778, 0.3366], ["O", 0.4903, 0.6389, 0.137], ["O", 0.7944, 0.848, 0.2385], ["Si", 0.9689, 0.6185, 0.7906], ["Si", 0.6504, 0.0562, 0.9193], ["O", 0.332, 0.5399, 0.0303], ["O", 0.9829, 0.4928, 0.8221], ["O", 0.0649, 0.1043, 0.235], ["O", 0.5937, 0.7413, 0.5401], ["O", 0.4527, 0.1211, 0.4118], ["O", 0.1172, 0.0173, 0.8735]]}, "structure_after_r2scan": {"lattice_angstrom": [[11.757, -0.199, 0.064], [-0.199, 13.009, -0.203], [0.064, -0.203, 12.374]], "sites_fractional": [["O", 0.1149, 0.488, 0.4422], ["O", 0.0725, 0.3412, 0.916], ["O", 0.6214, 0.5728, 0.5623], ["Si", 0.5061, 0.5031, 0.5435], ["Si", 0.1872, 0.9766, 0.9594], ["Si", 0.4651, 0.0438, 0.5027], ["B", 0.6586, 0.6688, 0.5337], ["O", 0.3869, 0.45, 0.248], ["O", 0.31, 0.4032, 0.4421], ["O", 0.7521, 0.0781, 0.671], ["Si", 0.2078, 0.5568, 0.991], ["B", 0.541, 0.2234, 0.8565], ["O", 0.2612, 0.6818, 0.473], ["Si", 0.7771, 0.7459, 0.1566], ["O", 0.861, 0.3044, 0.8528], ["O", 0.6685, 0.9796, 0.2183], ["B", 0.5182, 0.64, 0.8989], ["O", 0.519, 0.4514, 0.4216], ["B", 0.1581, 0.6904, 0.6872], ["O", 0.1059, 0.3316, 0.1311], ["O", 0.9211, 0.4353, 0.4428], ["B", 0.6702, 0.2907, 0.2884], ["B", 0.5072, 0.1925, 0.3494], ["O", 0.6713, 0.879, 0.3746], ["B", 0.1408, 0.7641, 0.9873], ["O", 0.945, 0.2931, 0.2768], ["B", 0.8743, 0.1314, 0.0697], ["O", 0.5124, 0.4411, 0.0739], ["O", 0.2052, 0.6799, 0.9935], ["O", 0.3512, 0.2403, 0.6732], ["O", 0.7706, 0.0264, 0.8516], ["O", 0.8292, 0.7533, 0.0364], ["B", 0.8214, 0.0614, 0.7568], ["O", 0.5617, 0.669, 0.9914], ["O", 0.3571, 0.4048, 0.8036], ["O", 0.1915, 0.4212, 0.7011], ["O", 0.5336, 0.0037, 0.8695], ["B", 0.713, 0.9034, 0.2764], ["O", 0.1361, 0.0219, 0.0727], ["O", 0.4364, 0.2724, 0.3342], ["O", 0.4025, 0.5808, 0.5465], ["O", 0.6393, 0.733, 0.1537], ["B", 0.9238, 0.7226, 0.9806], ["Si", 0.2997, 0.1221, 0.6667], ["Si", 0.9821, 0.3581, 0.8187], ["Si", 0.4148, 0.3928, 0.3575], ["O", 0.7084, 0.5171, 0.1443], ["Si", 0.6038, 0.8666, 0.4869], ["O", 0.7478, 0.3391, 0.3541], ["O", 0.8038, 0.2014, 0.0305], ["O", 0.0266, 0.7645, 0.0088], ["O", 0.1951, 0.8536, 0.9615], ["Si", 0.0455, 0.3908, 0.0363], ["O", 0.937, 0.0824, 0.7535], ["Si", 0.4118, 0.0608, 0.8724], ["B", 0.048, 0.8374, 0.636], ["Si", 0.0739, 0.2681, 0.2383], ["O", 0.4826, 0.6166, 0.809], ["O", 0.2502, 0.6349, 0.6562], ["O", 0.3563, 0.0508, 0.7546], ["O", 0.4841, 0.4094, 0.6245], ["O", 0.9085, 0.6537, 0.8967], ["O", 0.2173, 0.5172, 0.8667], ["Si", 0.6406, 0.4132, 0.1009], ["B", 0.1213, 0.3479, 0.6537], ["O", 0.1346, 0.3179, 0.548], ["O", 0.1469, 0.7871, 0.6511], ["O", 0.3415, 0.0695, 0.5537], ["O", 0.0894, 0.5096, 0.0404], ["O", 0.0806, 0.651, 0.7587], ["O", 0.6418, 0.3255, 0.1901], ["Si", 0.0649, 0.0386, 0.7395], ["O", 0.2512, 0.6449, 0.2718], ["O", 0.5721, 0.0833, 0.5816], ["O", 0.6541, 0.0314, 0.0383], ["Si", 0.4173, 0.5085, 0.1382], ["B", 0.2549, 0.4482, 0.7918], ["O", 0.6196, 0.2025, 0.3244], ["O", 0.1616, 0.1156, 0.685], ["B", 0.559, 0.6725, 0.104], ["O", 0.8721, 0.4793, 0.2482], ["O", 0.6771, 0.9288, 0.5811], ["O", 0.9528, 0.7876, 0.5958], ["O", 0.6972, 0.37, 0.9901], ["O", 0.8329, 0.6484, 0.2121], ["B", 0.2576, 0.6612, 0.3692], ["B", 0.3067, 0.6318, 0.5602], ["O", 0.0295, 0.307, 0.7078], ["Si", 0.8158, 0.3125, 0.9764], ["B", 0.7171, 0.0227, 0.1289], ["B", 0.6664, 0.0304, 0.6123], ["B", 0.0035, 0.5106, 0.4618], ["O", 0.8292, 0.0556, 0.1325], ["O", 0.9797, 0.6061, 0.5016], ["O", 0.481, 0.9209, 0.4819], ["Si", 0.8935, 0.6745, 0.5755], ["B", 0.8042, 0.5469, 0.2014], ["O", 0.9876, 0.1377, 0.0489], ["O", 0.6408, 0.1807, 0.8846], ["Si", 0.4316, 0.3376, 0.7182], ["O", 0.8729, 0.6192, 0.6896], ["O", 0.7728, 0.6892, 0.52], ["O", 0.1547, 0.3044, 0.3364], ["O", 0.4404, 0.1826, 0.898], ["O", 0.5407, 0.2978, 0.7827], ["B", 0.0727, 0.0998, 0.111], ["Si", 0.1764, 0.3771, 0.4419], ["O", 0.0467, 0.9393, 0.6598], ["O", 0.9079, 0.3828, 0.0468], ["O", 0.3184, 0.0188, 0.9563], ["Si", 0.8727, 0.3861, 0.3303], ["O", 0.4788, 0.6209, 0.1616], ["O", 0.8001, 0.8474, 0.2312], ["Si", 0.9578, 0.6, 0.7882], ["Si", 0.6528, 0.0593, 0.912], ["O", 0.3113, 0.5169, 0.0601], ["O", 0.9635, 0.479, 0.8056], ["O", 0.0933, 0.1473, 0.2096], ["O", 0.5851, 0.7462, 0.5151], ["O", 0.469, 0.1024, 0.3903], ["O", 0.1133, 0.0096, 0.8571]]}, "run_times": ["r²SCAN and HSE06 on the channel in our DFT code, 2 runs (3 to 12 atoms): 8 to 30 s each on 16 vCPUs (AMD EPYC, Intel Xeon).", "melt, quench and vibrations of the glass with PET-MAD, 6 runs (121 atoms): 1,122 to 1,188 s each on 4 vCPUs (Intel Xeon).", "r²SCAN relaxation of the glass in our DFT code, 6 runs (121 atoms): 136 to 361 s each on 16 vCPUs (AMD EPYC, Intel Xeon).", "levels of the glass in our DFT code, once with HSE06 and twice with dielectric-dependent PBE0, 6 runs (121 atoms): 180 to 384 s each on 16 vCPUs (AMD EPYC, Intel Xeon).", "melt and quench of the film with PET-MAD, 16 runs (144 atoms): 897 to 1,609 s each on 4 vCPUs (AMD EPYC, Intel Xeon).", "relaxation of the sheet on the film with PET-MAD and D3, 16 runs (180 atoms): 294 to 1,223 s each on 4 vCPUs (AMD EPYC, Intel Xeon).", "r²SCAN+rVV10 relaxation of the stack in our DFT code, 16 runs (180 atoms): 64 to 187 s each on 16 vCPUs (AMD EPYC, Intel Xeon)."]}